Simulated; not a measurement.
{"formula": "Rb3Ac2BiS6", "space_group": "C2/m", "property": "band gap", "method": {"name": "HSE06, without phonons or spin–orbit coupling, but for the values that name the coupling", "program": "dft", "known_error": "In our tests on 56 compounds of Tl, Pb or Bi, HSE06 without spin–orbit coupling missed the measured gap by 0.5 eV on average, and was usually too wide."}, "notes": ["HSE06's band edges were sought on its k-mesh, at points where the ground state's bands lie at or near their edges, and where its own levels pointed to a narrower gap. So a place that symmetry doesn't fix is usually taken from those bands, and is only rough.", "The change that spin–orbit coupling makes to the gap is from HSE06 made self-consistent with it.", "In our tests on 16 gaps under 4 eV, HSE06 with the coupling was 0.2 eV narrower than measured on average, and it can be 1 eV narrower in an ionic crystal.", "Coordinates of k are in the reciprocal axes of the conventional cell."], "structure": {"cell": {"a": 7.508, "b": 13.004, "c": 8.04, "beta": 108.14}, "sites": [["Rb", "2a", 0, 0, 0], ["Rb", "4g", 0, 0.3337, 0], ["Bi", "2d", 0, 0.5, 0.5], ["Ac", "4h", 0, 0.1667, 0.5], ["S", "4i", 0.2467, 0, 0.7055], ["S", "8j", 0.2295, 0.3391, 0.7059]], "relaxed_in": "r²SCAN+rVV10", "starting_structure": "a calculated one from the Alexandria database"}, "values": {"band_gap_eV": 3.76, "gap_type": "indirect", "valence_top_at": "near k = (0.14, 0.4, −0.26)", "conduction_bottom_at": "zone-boundary point k = (0.5, 0.5, −0.5)", "least_direct_gap_eV": 3.92, "least_direct_gap_at": "near k = (0.43, 0.4, −0.47)", "band_gap_with_spin_orbit_eV": 3.13, "gap_type_with_spin_orbit": "indirect, but nearly direct", "least_direct_gap_with_spin_orbit_eV": 3.15}, "ground_state": {"method": "r²SCAN+rVV10", "program": "dft", "energy_above_hull_meV_per_atom": 3, "band_gap_eV": 3.25, "band_gap_with_spin_orbit_eV": 2.72, "magnetic_order": "none"}, "run_times": {"this_property": ["HSE06 single point with band energies, 2 runs (12 atoms, 18 k-points): 36 s (bands at 7 k-points) and 41 s (bands at 5 k-points) on 16 vCPUs (Intel Xeon).", "HSE06+SOC single point with band energies (12 atoms, 18 k-points, bands at 5 k-points): 16 min on 32 vCPUs (Intel Xeon).", "Together these used 8.6 vCPU-hours."]}}